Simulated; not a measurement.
{"formula": "HfPdZn", "space_group": "Cmcm", "property": "relaxed structure and formation energy", "method": {"name": "r²SCAN", "program": "dft", "known_error": "On alloys and other crystals with few anions or none in our tests, it missed measured formation enthalpies by 0.05 eV per atom and volumes by 1.5% on average. Its competing phases and elements may have used one too. Put on one zero, their energies agreed within 0.13 meV per atom in nine of ten, but about one magnetic run in fifty ended in another state."}, "notes": ["A learned potential took the relaxation's first steps, and DFT finished it. No distortion of lower symmetry was looked for, except any that an order of spins or orbitals brings, so the crystal may be unstable against one.", "The values with spin–orbit coupling rest on a further run, with no atom moved. All the others leave it out.", "The hull is built from a list of measured and predicted phases of these elements, in the same method. Most of those were relaxed by a learned potential and then loosely by DFT, which in a few left the potential's cell as it was.", "In our tests the cohesive energies of 22 transition metals missed by 0.4 eV per atom on average, and a compound carries its elements' errors in proportion.", "The states at the Fermi level are averaged over about 0.1 eV.", "Our list of phases has no other structure of this formula, so none was compared."], "structure": {"cell": {"a": 4.346, "b": 8.928, "c": 5.221}, "sites": [["Hf", "4c", 0, 0.2985, 0.25], ["Pd", "4c", 0, 0.607, 0.25], ["Zn", "4a", 0, 0, 0]], "relaxed_in": "r²SCAN", "before_relaxation": {"source": "a calculated one, made by putting other elements into a structure from the Materials Project or the Crystallography Open Database and relaxing it with the learned potential PET-OMat", "space_group": "Cmcm", "cell": {"a": 4.363, "b": 9.083, "c": 5.223}, "sites": [["Hf", "4c", 0, 0.2955, 0.25], ["Pd", "4c", 0, 0.6043, 0.25], ["Zn", "4a", 0, 0, 0]]}}, "values": {"formation_energy_eV_per_atom": -0.584, "energy_above_hull_meV_per_atom": 0, "cohesive_energy_eV_per_atom": 4.56, "band_gap_eV": 0.0, "states_at_fermi_level_per_eV_per_atom": 0.46, "unenhanced_sommerfeld_coefficient_mJ_per_K2_per_mol_of_atoms": 1.07, "density_g_per_cm3": 11.48, "volume_Å3_per_atom": 16.88, "magnetic_order": "none", "formation_energy_with_spin_orbit_eV_per_atom": -0.585, "band_gap_with_spin_orbit_eV": 0.0, "states_at_fermi_level_with_spin_orbit_per_eV_per_atom": 0.45, "dimensions_of_bonding": 3, "is_polar": false, "nearest_neighbours_Å": {"Zn–Zn": 2.61, "Pd–Zn": 2.71, "Hf–Pd": 2.74}, "neighbours": {"Hf": "5 Pd (2 at 2.74, 1 at 2.75 and 2 at 2.77 Å), 6 Zn (2 at 2.97 and 4 at 3.11 Å) and 4 Hf at 3.51 Å", "Pd": "4 Zn at 2.71 Å and 5 Hf (2 at 2.74, 1 at 2.75 and 2 at 2.77 Å)", "Zn": "2 Zn at 2.61 Å, 4 Pd at 2.71 Å and 6 Hf (2 at 2.97 and 4 at 3.11 Å)"}, "shortest_distances_of_other_pairs_Å": {"Pd–Pd": 3.23}, "lowest_mixture_of_other_formulas": [{"formula": "Hf2Pd3Zn", "space_group": "P4mm", "share_of_atoms": 0.667, "formation_energy_eV_per_atom": -0.731, "structure_is_from": "OQMD"}, {"formula": "HfZn2", "space_group": "Fd-3m", "share_of_atoms": 0.333, "formation_energy_eV_per_atom": -0.288, "structure_is_from": "the Materials Project"}], "energy_above_that_mixture_meV_per_atom": -1}, "notes_on_the_results": {"notes": ["The formation energy is relative to hcp Hf, fcc Pd (ferromagnetic in r²SCAN, unlike the real metal; the moments lower it by about 10 meV per atom) and hcp Zn.", "The relaxed crystal is itself among the listed phases, one from OQMD.", "No lower state came from starting with parallel or opposed spins."]}, "run_times": {"relaxation_and_ground_state": ["The learned potential PET-MAD, first guess at the structure, which DFT may not use (6 atoms): 13 s on 4 vCPUs (AMD EPYC).", "r²SCAN single point, 10 runs: from 8 s (6 atoms, 320 k-points, light settings) to 46 s (12 atoms, 160 k-points, spin-polarised, light settings) on 4 vCPUs (AMD EPYC), summing to 3.4 min.", "r²SCAN single point, 2 runs (12 atoms, 192 k-points, spin-polarised, light settings): 23 to 24 s each on 16 vCPUs (AMD EPYC).", "r²SCAN relaxation (6 atoms, 384 k-points, 6 steps): 20 s on 4 vCPUs (AMD EPYC).", "r²SCAN relaxation (6 atoms, 960 k-points, 5 steps): 16 s on 16 vCPUs (AMD EPYC).", "r²SCAN single point with band energies (6 atoms, 480 k-points, bands at 357 k-points): 9 s on 16 vCPUs (AMD EPYC).", "r²SCAN single point with density of states (6 atoms, 300 k-points, 2,400-point k-mesh for the density of states): 14 s on 16 vCPUs (AMD EPYC).", "r²SCAN+SOC single point with density of states (6 atoms, 300 k-points, 2,400-point k-mesh for the density of states): 32 s on 16 vCPUs (AMD EPYC).", "Together these used 47 vCPU-minutes."]}}